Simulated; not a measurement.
{"series": "A metal's adatom takes a ligand from the terrace and desorbs (the metal and its face: W on W(110); the element that it takes: Cl; the atoms of that element that it already has: 3; the atoms of that element on the cell's terrace: 4)", "what_changes": "its other ligands, which are O atoms", "about": "These values are gathered from the members' own records, and the series may have further members that aren't given here. A pair of members is compared in the methods that have both. The methods disagree on it if two put it in opposite orders, each by more than any stated margin, and it's otherwise too close to tell if one is within that margin. Signs are counted likewise. A percentage is null where the mean size is within the margin. Agreement between methods doesn't show that they're right.", "quantities": [{"quantity": "the reaction energy of the ligand's uptake, to the lowest adsorbed product found, in eV", "methods_and_checks": ["Plane-wave PAW DFT on slabs in the DFT code, with no zero-point terms. A learned potential proposed the structures, r²SCAN+rVV10 converged them, and any other method is a single point on those. This sort of step hasn't been checked against measurements. In a related check of 14 measured bonds of H, O, Cl and I atoms to metals, r²SCAN+rVV10 overbound by a mean 12% (28% in the four with a halogen), where RPBE erred by 5%. RPBE has no dispersion term, so can put a state that dispersion binds, as it does a large adsorbed molecule, far too high. The methods' agreement is therefore also counted without it."], "members": [{"member": "0", "note": "Its own record lists a doubt. It counts from a form of the surface 0.12 eV below the prepared one.", "r²SCAN+rVV10": 0.65, "rev-vdW-DF2": 0.5, "RPBE": 0.49}, {"member": "1", "note": "Its own record lists a doubt. It counts from a form of the surface 0.59 eV below the prepared one.", "r²SCAN+rVV10": 1.41, "rev-vdW-DF2": 1.3, "RPBE": 1.2}], "agreement": {"margin": 0.03, "all methods but RPBE": {"on_each_member's_sign": {"agree": 2, "disagree": 0}, "on_each_pair's_order": {"agree": 1, "disagree": 0}}, "all methods": {"on_each_member's_sign": {"agree": 2, "disagree": 0}, "on_each_pair's_order": {"agree": 1, "disagree": 0}}, "rev-vdW-DF2 against r²SCAN+rVV10": {"on_each_member's_sign": {"agree": 2, "disagree": 0}, "on_each_pair's_order": {"agree": 1, "disagree": 0}, "mean_difference": -0.13, "mean_absolute_difference_as_percent_of_the_mean_size": 12.6, "mean_absolute_difference_in_changes_between_members_as_percent_of_their_mean_size": 5.3}, "RPBE against r²SCAN+rVV10": {"on_each_member's_sign": {"agree": 2, "disagree": 0}, "on_each_pair's_order": {"agree": 1, "disagree": 0}, "mean_difference": -0.185, "mean_absolute_difference_as_percent_of_the_mean_size": 18.0, "mean_absolute_difference_in_changes_between_members_as_percent_of_their_mean_size": 6.6}}}, {"quantity": "the desorption energy of the lowest adsorbed product found, in eV", "methods_and_checks": ["Plane-wave PAW DFT on slabs in the DFT code, with no zero-point terms. A learned potential proposed the structures, r²SCAN+rVV10 converged them, and any other method is a single point on those. This sort of step hasn't been checked against measurements. In a related check of 14 measured bonds of H, O, Cl and I atoms to metals, r²SCAN+rVV10 overbound by a mean 12% (28% in the four with a halogen), where RPBE erred by 5%. RPBE has no dispersion term, so can put a state that dispersion binds, as it does a large adsorbed molecule, far too high. The methods' agreement is therefore also counted without it."], "members": [{"member": "0", "note": "Its own record lists a doubt.", "r²SCAN+rVV10": 5.54, "rev-vdW-DF2": 5.45, "RPBE": 3.41}, {"member": "1", "note": "Its own record lists a doubt.", "r²SCAN+rVV10": 5.13, "rev-vdW-DF2": 4.6, "RPBE": 2.51}], "agreement": {"margin": 0.03, "all methods but RPBE": {"on_each_member's_sign": {"agree": 2, "disagree": 0}, "on_each_pair's_order": {"agree": 1, "disagree": 0}}, "all methods": {"on_each_member's_sign": {"agree": 2, "disagree": 0}, "on_each_pair's_order": {"agree": 1, "disagree": 0}}, "rev-vdW-DF2 against r²SCAN+rVV10": {"on_each_member's_sign": {"agree": 2, "disagree": 0}, "on_each_pair's_order": {"agree": 1, "disagree": 0}, "mean_difference": -0.31, "mean_absolute_difference_as_percent_of_the_mean_size": 5.8, "mean_absolute_difference_in_changes_between_members_as_percent_of_their_mean_size": 107.3}, "RPBE against r²SCAN+rVV10": {"on_each_member's_sign": {"agree": 2, "disagree": 0}, "on_each_pair's_order": {"agree": 1, "disagree": 0}, "mean_difference": -2.38, "mean_absolute_difference_as_percent_of_the_mean_size": 44.5, "mean_absolute_difference_in_changes_between_members_as_percent_of_their_mean_size": 119.5}}}, {"quantity": "the reaction energy, to the product in the gas, in eV", "methods_and_checks": ["Plane-wave PAW DFT on slabs in the DFT code, with no zero-point terms. A learned potential proposed the structures, r²SCAN+rVV10 converged them, and any other method is a single point on those. This sort of step hasn't been checked against measurements. In a related check of 14 measured bonds of H, O, Cl and I atoms to metals, r²SCAN+rVV10 overbound by a mean 12% (28% in the four with a halogen), where RPBE erred by 5%. RPBE has no dispersion term, so can put a state that dispersion binds, as it does a large adsorbed molecule, far too high. The methods' agreement is therefore also counted without it."], "members": [{"member": "0", "note": "Its own record lists a doubt. It counts from a form of the surface 0.12 eV below the prepared one.", "r²SCAN+rVV10": 6.19, "rev-vdW-DF2": 5.95, "RPBE": 3.9}, {"member": "1", "note": "Its own record lists a doubt. It counts from a form of the surface 0.59 eV below the prepared one.", "r²SCAN+rVV10": 6.54, "rev-vdW-DF2": 5.9, "RPBE": 3.71}], "agreement": {"margin": 0.03, "all methods but RPBE": {"on_each_member's_sign": {"agree": 2, "disagree": 0}, "on_each_pair's_order": {"agree": 0, "disagree": 1}}, "all methods": {"on_each_member's_sign": {"agree": 2, "disagree": 0}, "on_each_pair's_order": {"agree": 0, "disagree": 1}}, "rev-vdW-DF2 against r²SCAN+rVV10": {"on_each_member's_sign": {"agree": 2, "disagree": 0}, "on_each_pair's_order": {"agree": 0, "disagree": 1}, "mean_difference": -0.44, "mean_absolute_difference_as_percent_of_the_mean_size": 6.9, "mean_absolute_difference_in_changes_between_members_as_percent_of_their_mean_size": 114.3}, "RPBE against r²SCAN+rVV10": {"on_each_member's_sign": {"agree": 2, "disagree": 0}, "on_each_pair's_order": {"agree": 0, "disagree": 1}, "mean_difference": -2.56, "mean_absolute_difference_as_percent_of_the_mean_size": 40.2, "mean_absolute_difference_in_changes_between_members_as_percent_of_their_mean_size": 154.3}}}]}